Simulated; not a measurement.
{"formula": "Mg2Ge", "space_group": "Fm-3m", "property": "the electronic and static permittivities, Born charges and optical vibrations at Γ", "method": {"name": "the dielectric response, starting from the crystal as relaxed in PBE+D3", "program": "our DFT code", "run_in": "PBE+D3", "as_run": ["Our DFT code calculated the response to a field and the vibrations at Γ by perturbation theory in PBE+D3, for the relaxed crystal. The k-mesh may be coarse for the vibrations. It wasn't refined further, since a small error in their forces would change the static permittivity by under 4%."], "by_quantity": ["birefringence: PBE+D3, of the electrons alone, at long wavelengths; in size", "refractive index: PBE+D3, of the electrons alone, at long wavelengths"], "in_general": "Perturbation theory gives the electronic permittivity and, except in most magnets, the Born charges. Where it can't take the ground state's functional, another stands in. Harmonic vibrations give the ions' part. Against measurements, r²SCAN's electronic permittivity was typically 5% off (HSE06's 2%), at worst 31% high or 66% low, and the top frequency 3%. Across 120 crystals, r²SCAN's static permittivity was typically 4% off below 20, and 21% above. Our DFT code gives the electrons' response and force constants. A repeat uses VASP. Our own scripts take slopes where runs give only forces or Berry phases, impose symmetry and sum rules, find the modes, and apply Gonze and Lee's formulas.", "caveats": ["In our tests r²SCAN's ε∞ was 7% above measurement in GaAs, but 29% in Cu₂O, whose band edge has d states."]}, "caution": "Some of these results are doubtful; see the notes after them.", "structure": {"cell": {"a": 6.324}, "sites": [["Mg", "8c", 0.25, 0.25, 0.25], ["Ge", "4a", 0, 0, 0]], "relaxed_in": "PBE+D3", "starting_structure": "a measured one from the Crystallography Open Database"}, "values": {"electronic_permittivity": 15.82, "static_permittivity": 22.4, "refractive_index": 3.977, "birefringence": 0, "lowest_optical_vibration_at_Γ_in_cm⁻¹": 225, "highest_vibration_at_Γ_without_the_longitudinal_shift_in_cm⁻¹": 264, "highest_vibration_at_Γ_with_the_longitudinal_shift_in_cm⁻¹": 268}, "notes_on_the_results": {"notes": ["Our DFT code calculated the response to a field and the vibrations at Γ by perturbation theory in PBE+D3, for the relaxed crystal. The k-mesh may be coarse for the vibrations. It wasn't refined further, since a small error in their forces would change the static permittivity by under 4%.", "Electronic permittivity ε∞, with the ions held: 15.82. Well below the gap and above the vibrations, the mean gives a refractive index of 3.977. In PBE+D3, whose gaps are usually too narrow, the least direct gap is only 1.21 eV, so the index and the figures that follow from it may be too large. In our tests r²SCAN's ε∞ was 7% above measurement in GaAs, but 29% in Cu₂O, whose band edge has d states.", "Born charges in e, as means over directions: Mg +1.77, Ge −3.55.", "Static permittivity, with the ions free and the cell held: 22.4. The ions' part comes from the vibration at 225 cm⁻¹, whose kinetic energy is 60% Mg and 40% Ge.", "Optical vibrations at Γ, without the longitudinal shift, in cm⁻¹: 225* (×3), 264 (×3). Those marked * are infrared-active. The lowest one's kinetic energy is 60% Mg and 40% Ge, and the highest one's 100% Mg. With the field that a long polar wave brings, the highest frequency in any direction is 268 cm⁻¹, and that vibration's kinetic energy is 60% Mg and 40% Ge."], "on_the_method": {"caveats": ["In PBE+D3, whose gaps are usually too narrow, the least direct gap is only 1.21 eV, so the index and the figures that follow from it may be too large."]}}, "run_times": {"this_calculation": ["Our DFT code, PBE+D3 DFPT Γ-point phonons, permittivity and Born charges with their ground state (3 atoms, 7×7×7 k-mesh, 10×10×10 non-uniform k-mesh for the field's response in a reduced basis): 20 s on 4 vCPUs (Intel Xeon)."]}}